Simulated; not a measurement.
{"formula": "Sb2S3", "space_group": "Pnma", "property": "surface energy and band edges", "of": {"face": "(1 0 0)", "termination": "S, with Sb at 0.66 Å beneath it as cut"}, "method": {"name": "r²SCAN+rVV10 on a slab, with HSE06 for the band edges that are marked so", "program": "our DFT code", "known_error": "In our tests on ten faces, ionisation energies were on average 0.4 eV off in HSE06 and 0.8 in r²SCAN, and up to 1.1 and 1.7 too low (MgO), and seven faces' affinities 0.3 and 0.4 eV off on average, and up to 0.9 and 1.2; the surface energy is untested."}, "notes": ["Layers, chains or molecules can stay where the learned potential left them, with forces under the limit, so the outer atoms' moves are unsure.", "The cut breaks no bond between nearest neighbours.", "The slab is bare and stoichiometric. A learned potential (PET-OMat) chose its cut and starting positions, from which r²SCAN+rVV10 relaxed it, with its middle held. A reconstruction may have been missed.", "The values leave out spin–orbit coupling.", "The remaining notes are on the crystal's structure and ground state.", "The gap in r²SCAN+rVV10 is typically 20 to 30% too narrow, by our tests."], "caution": "The crystal's structure or ground state is in some doubt; see the notes after the results.", "values": {"surface_energy_J_per_m2": 0.23, "ionisation_energy_eV": 5.6, "electron_affinity_eV": 4.13, "ionisation_energy_hse06_eV": 5.78, "electron_affinity_hse06_eV": 3.96, "gap_at_face_eV": 1.47, "tensile_surface_stress_averaged_over_directions_N_per_m": 0.1, "outer_atoms_move_out_from_slab_middle_A": {"S": 0.02}}, "structure": {"cell": {"a": 11.479, "b": 3.842, "c": 11.214}, "sites": [["Sb", "4c", 0.0289, 0.25, 0.1732], ["Sb", "4c", 0.3526, 0.25, 0.965], ["S", "4c", 0.0496, 0.25, 0.6223], ["S", "4c", 0.2046, 0.25, 0.3091], ["S", "4c", 0.376, 0.25, 0.5608]], "relaxed_in": "r²SCAN+rVV10", "starting_structure": "a measured one from the Crystallography Open Database", "slab": {"atoms": 40, "thickness_A": 23.0, "surface_cell": {"a": 3.84, "b": 11.21, "gamma": 90.0}}}, "ground_state": {"method": "r²SCAN+rVV10", "program": "our DFT code", "energy_above_hull_meV_per_atom": 0, "magnetic_order": "none"}, "notes_on_the_results": {"notes": ["The remaining notes are on the crystal's structure and ground state.", "Only estimates put some other structures of this formula higher, so one may still be lower. They rest partly on a stored DFT result in ABINIT's r²SCAN, shifted by a fit to the scale of our DFT code's r²SCAN+rVV10, and partly on a structure that a learned potential relaxed, and DFT didn't."]}, "run_times": {"this_property": ["The learned potential PET-OMat, first guess at the structure, which DFT may not use (20 atoms): 7 s on 4 vCPUs (Intel Xeon).", "The learned potential PET-OMat, screening and relaxations of candidate slabs, 3 runs (at most 128 atoms): from 61 s (1 face) to 7.3 min (14 faces) on 16 vCPUs (AMD EPYC), summing to 10 min.", "Our DFT code, r²SCAN+rVV10 relaxation in a fixed cell, 8 runs (cell with vacuum): from 54 s (20 atoms, 10 k-points, 5 steps) to 19 min (80 atoms, 5 k-points, 9 steps) on 16 vCPUs (AMD EPYC), summing to 60 min.", "Our DFT code, r²SCAN+rVV10 single point, 5 runs (20 atoms): from 21 s (36 k-points) to 51 s (12 k-points, cell with vacuum) on 4 vCPUs (AMD EPYC), summing to 2.9 min.", "Our DFT code, r²SCAN+rVV10 single point, 11 runs (cell with vacuum): from 37 s (40 atoms, 12 k-points) to 2.2 min (80 atoms, 6 k-points) on 16 vCPUs, summing to 15 min.", "Our DFT code, r²SCAN+rVV10 single point with band energies, 4 runs (cell with vacuum): from 2.2 min (40 atoms, 12 k-points, bands at 21 k-points) to 9.9 min (80 atoms, 6 k-points, bands at 15 k-points) on 16 vCPUs (AMD EPYC), summing to 20 min.", "Our DFT code, r²SCAN+rVV10 single point with band energies, 2 runs (20 atoms, bands at 1 k-point): 34 s (24 k-points) and 36 s (32 k-points) on 4 vCPUs (AMD EPYC).", "Our DFT code, HSE06 single point with band energies (20 atoms, 32 k-points, bands at 1 k-point): 2.9 min on 32 vCPUs (AMD EPYC).", "Our DFT code, HSE06 single point, 3 runs (cell with vacuum): from 3.2 min (20 atoms, 8 k-points) to 80 min (60 atoms, 4 k-points) on 16 vCPUs, summing to 1.7 h.", "Our DFT code, HSE06 single point (60 atoms, 4 k-points, cell with vacuum): 14 min on 32 vCPUs (AMD EPYC).", "Together these used 64 vCPU-hours.", "These runs were for 4 cuts of its faces together."]}}